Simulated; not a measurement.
{"formula": "TeSe2", "space_group": "C2", "property": "surface energy and band edges", "of": {"face": "(1 0 0)", "termination": "Se, with Te at 0.88 Å beneath it as cut"}, "method": {"name": "r²SCAN+rVV10 on a slab, with HSE06 for the band edges that are marked so", "program": "dft", "known_error": "In our tests on ten faces, ionisation energies were on average 0.4 eV off in HSE06 and 0.8 in r²SCAN, and up to 1.1 and 1.7 too low (MgO), and seven faces' affinities 0.3 and 0.4 eV off on average, and up to 0.9 and 1.2; the surface energy is untested."}, "notes": ["Layers, chains or molecules can stay where the learned potential left them, with forces under the limit, so the outer atoms' moves are unsure.", "The cut breaks no bond between nearest neighbours.", "The slab is bare and stoichiometric. A learned potential (PET-OMat) chose its cut and starting positions, from which r²SCAN+rVV10 relaxed it, with its middle held. A reconstruction may have been missed.", "The values leave out spin–orbit coupling.", "The remaining notes are on the crystal's structure and ground state.", "Without spin–orbit coupling, a narrow gap in r²SCAN+rVV10 of a compound of Sb, Te, Hg or Tl can be too wide as well as too narrow."], "values": {"surface_energy_J_per_m2": 0.2, "ionisation_energy_eV": 5.16, "electron_affinity_eV": 4.4, "ionisation_energy_hse06_eV": 5.35, "electron_affinity_hse06_eV": 4.18, "gap_at_face_eV": 0.76, "tensile_surface_stress_averaged_over_directions_N_per_m": 0.4, "outer_atoms_move_out_from_slab_middle_A": {"Se": 0.04}}, "structure": {"cell": {"a": 7.6, "b": 4.257, "c": 5.345, "beta": 91.11}, "sites": [["Te", "2a", 0, 0, 0], ["Se", "4c", 0.1157, 0.6172, 0.6599]], "relaxed_in": "r²SCAN+rVV10", "starting_structure": "a calculated one from the Materials Project", "slab": {"atoms": 18, "thickness_A": 22.8, "surface_cell": {"a": 4.26, "b": 5.35, "gamma": 90.0}}}, "ground_state": {"method": "r²SCAN+rVV10", "program": "dft", "energy_above_hull_meV_per_atom": 0, "magnetic_order": "none"}, "run_times": {"this_property": ["The learned potential PET-OMat, first guess at the structure, which DFT may not use (3 atoms): 12 s on 4 vCPUs (AMD EPYC).", "The learned potential PET-OMat, screening and relaxations of candidate slabs, 5 runs (at most 128 atoms): from 33 s (1 face) to 73 s (12 faces) on 16 vCPUs, summing to 4.6 min.", "r²SCAN+rVV10 relaxation in a fixed cell (12 atoms, 12 k-points, cell with vacuum, 5 steps): 32 s on 4 vCPUs (Intel Xeon 6975P-C).", "r²SCAN+rVV10 single point, 3 runs: from 10 s (6 atoms, 72 k-points) to 25 s (12 atoms, 20 k-points, cell with vacuum) on 4 vCPUs, summing to 51 s.", "r²SCAN+rVV10 relaxation in a fixed cell, 5 runs (cell with vacuum): from 11 s (18 atoms, 12 k-points, 2 steps) to 48 s (42 atoms, 6 k-points, 6 steps) on 16 vCPUs (AMD EPYC), summing to 3.0 min.", "r²SCAN+rVV10 single point, 5 runs: from 7 s (3 atoms, 140 k-points) to 29 s (18 atoms, 20 k-points, cell with vacuum) on 4 vCPUs (AMD EPYC), summing to 64 s.", "r²SCAN+rVV10 single point, 12 runs: from 11 s (30 atoms, 4 k-points, cell with vacuum) to 90 s (21 atoms, 143 k-points, cell with vacuum) on 16 vCPUs (AMD EPYC), summing to 5.4 min.", "r²SCAN+rVV10 single point with band energies, 3 runs (cell with vacuum): from 26 s (18 atoms, 20 k-points, bands at 33 k-points) to 77 s (42 atoms, 9 k-points, bands at 20 k-points) on 16 vCPUs (AMD EPYC), summing to 3.0 min.", "r²SCAN+rVV10 single point with band energies, 2 runs (3 atoms, bands at 1 k-point): 5 s (90 k-points) and 7 s (196 k-points) on 4 vCPUs (AMD EPYC).", "HSE06 single point with band energies (3 atoms, 196 k-points, bands at 8 k-points): 19 s on 16 vCPUs (AMD EPYC).", "HSE06 single point, 3 runs (cell with vacuum): from 19 s (12 atoms, 9 k-points) to 48 s (30 atoms, 4 k-points) on 16 vCPUs (AMD EPYC), summing to 1.9 min.", "Together these used 5.0 vCPU-hours.", "These runs were for 5 cuts of its faces together."]}}